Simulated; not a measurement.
{"material": "amorphous SiO₂/largely crystalline HfO₂ with an oxide layer of 75% Dy and 25% Ba", "family": "dipole layers between amorphous silica and largely crystalline hafnia", "design": {"dopant": "Dy", "codopant": "Ba", "share": 25}, "added_cations_1e14_per_cm2": {"Ba": 1.81, "Dy": 5.44}, "method": "Learned potentials made this structure. NEP89 quenched the two films, and PET-MAD relaxed them, and then, with every mass set to 25 u, melted the middle of the stack at 5000 K, held it at 3200 K for 4.5 ps, cooled it to 1400 K in 9 ps and then to 100 K, and relaxed it. r²SCAN in our DFT code at 500 eV (PAW, Γ point, dipole correction) then relaxed it for up to 12 steps, towards 0.12 eV/Å. Atoms tagged 0 stayed where the potentials put them, and those tagged 2 moved as one body. The undoped stacks' and crystalline oxides' values were calculated beforehand in our DFT code, with the same PAW files. A threshold shift is the vacuum step of a blank, which is the same stack with a layer of HfO₂, less this stack's. The learned potential is poor for open 4f shells, so it melted Y in place of Dy, and only the DFT relaxation tells the two apart. There Dy is trivalent, with its 4f electrons held in the core, so their levels are left out of the gap.", "check_against_measurements": "This method missed its check: for six elements, differences between mean shifts were 0.32 V off, where 0.25 was allowed and predicting no change gives 0.44. That supports a large change's direction, and not its size. The other quantities are unchecked. No measured shift was compared for Ba. Measured with Dy alone, in other stacks: about −0.25 V from a 1 nm cap, of which an unknown share reached the interface (Van Elshocht et al., Journal of Vacuum Science and Technology B 27, 209, 2009).", "limits": "There is no silicon channel, gate metal or fixed charge, and the layer was put at the interface by hand. The potentials have no explicit long-range electrostatics. PET-MAD's energies favour large dipoles more than r²SCAN's do, so it probably exaggerates differences between layers. The slab's free faces can set its gap. The melt's height is fixed by an assumed volume for each oxide, which the added thickness mostly repeats.", "note": "This is one small glass. Its step scatters from glass to glass by 0.6 to 1.2 V, depending on the layer, so only the mean of many is a prediction. A state's shares are as our DFT code divides it among the atoms, and another division would give other shares.", "caution": "Some of these results are doubtful; see the notes after them.", "zero_of_the_shifts": "The blank only adds HfO₂ to HfO₂, which should shift nothing, yet its vacuum step lies 0.26 ± 0.05 V from that of the stack with no layer, for an unknown cause. So the zero of these shifts is unsure by about that much, and those from the blank were mostly more negative than the measured ones.", "threshold_shift_of_all_cells_V": {"mean": -0.667, "standard_error": 0.075, "cells": 128, "mean_from_the_stack_with_no_layer": -0.402}, "r2SCAN": {"vacuum_step_hafnia_less_silica_eV": -1.367, "slab_gap_eV": 3.493, "highest_filled_state_shares": {"Si": 0.02, "O": 0.96, "Hf": 0.01, "Dy": 0.01, "Ba": 0.0}, "lowest_empty_state_shares": {"Si": 0.0, "O": 0.39, "Hf": 0.61, "Dy": 0.0, "Ba": 0.0}, "threshold_shift_V": 0.119, "largest_force_left_eV_per_angstrom": 0.118, "dopants": {"Ba": {"effective_coordination_number": 5.75, "oxygen_bond_angstrom": 2.731, "share_of_its_oxygens_on_Si": 0.64, "share_of_its_oxygens_on_Hf": 0.45}, "Dy": {"effective_coordination_number": 5.77, "oxygen_bond_angstrom": 2.294, "share_of_its_oxygens_on_Si": 0.36, "share_of_its_oxygens_on_Hf": 0.72}}, "Si_O_Si_bridges": 42, "oxygens_on_one_Si": 12, "O_O_bonds": 0}, "structure_from_the_learned_potentials": {"cell_angstrom": [10.5, 10.5, 29.0], "elements": "Si O O O O O O Si O Si O O Si O Si Si O O O O O O O Si O Si Si Si O Si O O Si O Si O O O Si Si O O O O O O Si Si O O O O O O Si Si O O O O O Si Si O O O O Si O Si O Si Hf O O Hf O O Hf Hf Hf O O Hf O O Hf O O O O O O Hf Hf O O Hf O O O O O O O O Hf O O Hf O O Hf Hf O O Hf O O O O O O Hf O Hf O O O Hf O O O Hf Hf Hf Hf O O O O O Hf Hf O Dy Dy Ba Ba Dy O O O O O O O O Dy O Dy O Dy", "tags": "1110101010101110100110010101011000111110100101100001110011010011010000012111122211122211212122121112111211122212212212112221211112122121212122221111111111111111111", "positions_angstrom": [[8.583, 3.882, 11.697], [2.483, 8.548, 13.477], [1.44, 5.32, 9.906], [4.388, 4.452, 6.035], [3.87, 6.66, 10.016], [7.135, 4.186, 5.968], [3.063, 1.002, 12.249], [8.097, 5.47, 6.344], [7.658, 2.497, 11.921], [2.338, 1.19, 5.78], [6.507, 1.422, 9.732], [5.652, 2.505, 7.413], [5.308, 7.374, 9.605], [6.671, 6.52, 9.931], [9.643, 0.235, 13.56], [0.326, 8.301, 8.405], [8.416, 4.714, 13.041], [5.387, 7.601, 8.013], [7.51, 8.94, 6.946], [7.962, 4.312, 16.266], [0.288, 7.205, 14.111], [2.685, 3.723, 7.748], [7.8, 0.941, 7.537], [1.074, 3.862, 10.557], [9.202, 10.196, 5.391], [6.385, 1.702, 11.301], [0.176, 9.542, 5.722], [2.228, 6.713, 10.248], [9.549, 5.746, 5.643], [3.436, 2.188, 11.236], [9.698, 8.826, 9.501], [5.148, 8.707, 5.751], [6.307, 1.23, 8.184], [0.181, 9.492, 7.336], [1.155, 7.785, 12.882], [4.516, 2.118, 18.238], [7.891, 8.712, 11.352], [1.641, 7.999, 9.422], [7.312, 5.261, 9.105], [5.132, 10.328, 6.007], [9.515, 0.127, 11.873], [1.743, 5.409, 5.807], [5.978, 4.854, 8.249], [2.4, 3.445, 11.464], [0.517, 6.892, 7.614], [3.356, 1.844, 9.619], [1.762, 5.196, 16.369], [0.481, 6.482, 6.04], [0.49, 7.967, 5.255], [2.345, 2.781, 5.322], [3.814, 0.568, 5.462], [5.428, 8.72, 10.507], [2.021, 6.745, 11.886], [10.192, 3.763, 11.38], [2.765, 4.144, 6.177], [6.256, 7.944, 6.682], [7.925, 4.355, 10.272], [1.815, 5.586, 18.044], [8.501, 5.274, 7.919], [5.014, 2.56, 11.568], [6.557, 0.323, 5.345], [7.849, 10.387, 6.275], [6.387, 9.131, 11.783], [7.566, 9.021, 18.301], [1.267, 0.123, 5.15], [0.961, 2.757, 9.36], [5.297, 0.058, 7.633], [2.272, 2.344, 8.493], [1.971, 1.234, 7.363], [5.749, 4.013, 6.859], [7.004, 6.656, 6.064], [9.421, 9.165, 11.106], [9.978, 2.162, 23.415], [7.254, 2.22, 18.193], [7.187, 3.919, 20.095], [0.783, 5.87, 19.756], [10.102, 7.706, 19.643], [3.58, 3.911, 23.841], [2.137, 7.41, 22.32], [4.728, 5.659, 23.408], [3.217, 3.703, 18.431], [5.061, 7.47, 16.217], [7.334, 6.88, 15.225], [9.976, 5.661, 23.423], [5.978, 5.66, 21.823], [6.02, 0.409, 23.789], [0.653, 1.906, 19.643], [1.704, 3.902, 20.07], [8.828, 7.413, 23.85], [1.77, 9.123, 17.719], [8.831, 0.418, 23.849], [1.994, 0.4, 20.229], [8.829, 3.91, 23.845], [4.726, 9.157, 23.413], [0.952, 9.245, 19.599], [0.727, 9.155, 21.838], [6.755, 0.423, 20.101], [8.315, 3.95, 18.186], [2.647, 3.833, 16.439], [0.771, 3.913, 23.788], [7.211, 7.328, 20.221], [7.092, 5.785, 18.175], [9.525, 7.371, 16.764], [3.255, 9.158, 22.026], [8.681, 9.642, 14.312], [2.018, 7.456, 20.17], [6.084, 5.711, 16.26], [8.507, 2.163, 22.026], [0.771, 0.412, 23.788], [7.393, 7.412, 22.316], [9.993, 0.218, 19.457], [3.579, 7.41, 23.84], [9.978, 9.161, 23.425], [5.693, 5.631, 19.714], [8.506, 9.164, 22.039], [3.252, 5.66, 22.024], [8.259, 0.426, 17.843], [0.734, 2.16, 21.832], [4.57, 3.911, 20.056], [4.599, 9.52, 18.349], [0.726, 5.664, 21.836], [3.258, 2.159, 22.031], [6.02, 3.916, 23.788], [5.899, 2.288, 19.705], [3.58, 0.408, 23.844], [5.97, 9.0, 19.665], [2.079, 1.013, 15.516], [1.904, 2.002, 18.12], [2.443, 6.518, 15.79], [7.394, 0.413, 22.321], [4.713, 7.333, 19.662], [8.505, 5.663, 22.035], [6.019, 7.406, 23.784], [8.574, 7.24, 18.483], [7.391, 3.913, 22.316], [2.764, 10.492, 13.933], [4.726, 2.16, 23.42], [4.573, 5.278, 17.908], [5.98, 2.166, 21.838], [7.065, 0.325, 16.323], [0.77, 7.412, 23.798], [5.981, 9.156, 21.831], [2.142, 3.909, 22.315], [2.143, 0.409, 22.317], [5.857, 8.449, 13.122], [0.418, 2.237, 16.079], [9.17, 5.819, 14.814], [6.902, 2.459, 14.681], [4.177, 6.392, 13.54], [0.139, 8.938, 15.782], [9.867, 2.682, 18.213], [9.573, 1.732, 14.213], [6.291, 0.269, 12.048], [0.076, 8.303, 11.81], [5.381, 4.568, 14.909], [0.32, 4.645, 15.858], [9.52, 5.348, 19.021], [4.332, 10.246, 15.155], [6.487, 8.999, 15.194], [9.885, 0.295, 16.736], [3.454, 0.463, 17.182], [0.646, 10.139, 13.9], [3.492, 7.464, 17.72]]}, "structure_after_r2SCAN": {"cell_angstrom": [10.5, 10.5, 29.0], "elements": "Si O O O O O O Si O Si O O Si O Si Si O O O O O O O Si O Si Si Si O Si O O Si O Si O O O Si Si O O O O O O Si Si O O O O O O Si Si O O O O O Si Si O O O O Si O Si O Si Hf O O Hf O O Hf Hf Hf O O Hf O O Hf O O O O O O Hf Hf O O Hf O O O O O O O O Hf O O Hf O O Hf Hf O O Hf O O O O O O Hf O Hf O O O Hf O O O Hf Hf Hf Hf O O O O O Hf Hf O Dy Dy Ba Ba Dy O O O O O O O O Dy O Dy O Dy", "tags": "1110101010101110100110010101011000111110100101100001110011010011010000012111122211122211212122121112111211122212212212112221211112122121212122221111111111111111111", "positions_angstrom": [[8.612, 3.853, 11.649], [2.562, 8.48, 13.305], [1.452, 5.297, 9.804], [4.388, 4.452, 6.035], [3.878, 6.639, 9.983], [7.135, 4.186, 5.968], [3.112, 1.019, 12.168], [8.097, 5.47, 6.344], [7.718, 2.447, 11.86], [2.338, 1.19, 5.78], [6.511, 1.382, 9.727], [5.652, 2.505, 7.413], [5.309, 7.366, 9.594], [6.669, 6.509, 9.928], [9.711, 0.156, 13.429], [0.326, 8.301, 8.405], [8.41, 4.693, 12.973], [5.387, 7.601, 8.013], [7.51, 8.94, 6.946], [8.104, 4.195, 16.057], [0.373, 7.155, 14.016], [2.685, 3.723, 7.748], [7.8, 0.941, 7.537], [1.1, 3.867, 10.522], [9.202, 10.196, 5.391], [6.407, 1.688, 11.282], [0.176, 9.542, 5.722], [2.233, 6.686, 10.177], [9.549, 5.746, 5.643], [3.483, 2.222, 11.188], [9.663, 8.776, 9.45], [5.148, 8.707, 5.751], [6.307, 1.23, 8.184], [0.181, 9.492, 7.336], [1.183, 7.756, 12.771], [4.623, 1.949, 18.024], [7.877, 8.704, 11.286], [1.655, 8.006, 9.398], [7.314, 5.252, 9.099], [5.132, 10.328, 6.007], [9.557, 0.095, 11.748], [1.743, 5.409, 5.807], [5.978, 4.854, 8.249], [2.448, 3.481, 11.418], [0.517, 6.892, 7.614], [3.397, 1.871, 9.582], [1.905, 5.042, 16.134], [0.481, 6.482, 6.04], [0.49, 7.967, 5.255], [2.345, 2.781, 5.322], [3.814, 0.568, 5.462], [5.412, 8.731, 10.466], [1.997, 6.668, 11.799], [10.229, 3.786, 11.36], [2.765, 4.144, 6.177], [6.256, 7.944, 6.682], [7.938, 4.336, 10.245], [1.951, 5.427, 17.805], [8.501, 5.274, 7.919], [5.06, 2.592, 11.531], [6.557, 0.323, 5.345], [7.849, 10.387, 6.275], [6.384, 9.123, 11.732], [7.69, 8.858, 18.048], [1.267, 0.123, 5.15], [0.965, 2.724, 9.367], [5.297, 0.058, 7.633], [2.272, 2.344, 8.493], [1.971, 1.234, 7.363], [5.749, 4.013, 6.859], [7.004, 6.656, 6.064], [9.413, 9.122, 11.043], [10.132, 2.01, 23.157], [7.348, 2.125, 17.932], [7.329, 3.775, 19.862], [0.92, 5.728, 19.511], [10.234, 7.556, 19.436], [3.734, 3.759, 23.584], [2.292, 7.258, 22.062], [4.882, 5.508, 23.15], [3.348, 3.55, 18.198], [5.137, 7.338, 15.997], [7.485, 6.822, 15.141], [10.13, 5.51, 23.166], [6.132, 5.508, 21.565], [6.174, 0.257, 23.532], [0.79, 1.756, 19.41], [1.859, 3.756, 19.834], [8.982, 7.261, 23.593], [1.885, 8.987, 17.485], [8.986, 0.266, 23.592], [2.147, 0.245, 19.968], [8.983, 3.758, 23.588], [4.881, 9.005, 23.156], [1.076, 9.097, 19.372], [0.882, 9.003, 21.581], [6.925, 0.28, 19.818], [8.447, 3.825, 17.967], [2.796, 3.683, 16.199], [0.925, 3.761, 23.53], [7.352, 7.184, 19.98], [7.225, 5.644, 17.954], [9.724, 7.249, 16.596], [3.41, 9.006, 21.768], [8.728, 9.578, 14.15], [2.172, 7.308, 19.898], [6.195, 5.61, 16.058], [8.661, 2.011, 21.768], [0.926, 0.26, 23.53], [7.547, 7.26, 22.059], [10.132, 0.064, 19.247], [3.734, 7.258, 23.583], [10.133, 9.009, 23.168], [5.827, 5.482, 19.477], [8.66, 9.012, 21.781], [3.406, 5.508, 21.767], [8.338, 0.302, 17.671], [0.888, 2.009, 21.575], [4.707, 3.762, 19.817], [4.721, 9.346, 18.12], [0.88, 5.513, 21.579], [3.412, 2.007, 21.774], [6.175, 3.765, 23.531], [6.027, 2.148, 19.455], [3.734, 0.256, 23.587], [6.107, 8.844, 19.41], [2.116, 0.838, 15.366], [2.016, 1.882, 17.886], [2.578, 6.366, 15.564], [7.548, 0.261, 22.064], [4.858, 7.179, 19.432], [8.659, 5.511, 21.778], [6.174, 7.254, 23.526], [8.716, 7.089, 18.261], [7.545, 3.761, 22.059], [2.854, 10.408, 13.782], [4.881, 2.008, 23.163], [4.706, 5.138, 17.681], [6.135, 2.014, 21.58], [7.13, 0.206, 16.183], [0.924, 7.26, 23.54], [6.135, 9.004, 21.574], [2.296, 3.758, 22.058], [2.297, 0.257, 22.06], [5.871, 8.374, 13.036], [0.502, 2.132, 15.887], [9.296, 5.738, 14.689], [6.974, 2.33, 14.584], [4.219, 6.28, 13.365], [0.288, 8.87, 15.643], [9.976, 2.538, 18.031], [9.674, 1.654, 14.076], [6.287, 0.257, 12.038], [0.051, 8.218, 11.723], [5.504, 4.482, 14.701], [0.452, 4.503, 15.653], [9.661, 5.209, 18.794], [4.415, 10.156, 15.002], [6.57, 8.887, 15.068], [9.955, 0.189, 16.557], [3.531, 0.3, 17.002], [0.71, 10.024, 13.712], [3.593, 7.314, 17.517]]}, "notes_on_the_results": {"known_limit": "Where our DFT code holds a lanthanide's 4f shell in the core, it uses pslibrary's PAW files with an added f projector. That projector was set by agreement with VASP, so a repeat in VASP isn't wholly independent. "}, "run_times": ["melt and quench of 2 cells with the learned potential PET-MAD, 64 runs (163 atoms): 2,041 to 4,757 s each on 4 vCPUs (AMD EPYC, Intel Xeon).", "r²SCAN relaxation in our DFT code, 128 runs (163 atoms): 119 to 1,450 s each on 16 vCPUs (AMD EPYC, Intel Xeon).", "HSE06 single point in our DFT code, 4 runs (163 atoms): 458 to 1,595 s each on 16 vCPUs (AMD EPYC, Intel Xeon)."]}